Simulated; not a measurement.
{"series": "addition to dangling bonds, as the face changes (reaction: C₂H₄(g) → C₂H₄*; crystal: 4H-SiC; cover of the other sites: H; site: an atom of a step's edge and a top atom bonded to it)", "what_changes": "the face", "about": "These values are gathered from the members' own records, and the series may have further members that aren't given here. A pair of members is compared in the methods that have both. The methods disagree on it if two put it in opposite orders, each by more than any stated margin, and it's otherwise too close to tell if one is within that margin. Signs are counted likewise. A percentage is null where the mean size is within the margin. Agreement between methods doesn't show that they're right.", "quantities": [{"quantity": "the largest rise on the whole way from the reactants to the products, any desorption included, in eV", "methods_and_checks": ["Plane-wave PAW DFT on slabs in the DFT code, with no zero-point terms. A learned potential proposed the structures, r²SCAN+rVV10 converged them, and any other method is a single point on those. This sort of step missed our check against measurements. Against the measured activation energy of acetylene's sticking on Si(001), with zero-point terms added and the lowest of our mechanisms, r²SCAN+rVV10 was 0.50 eV too low (311% of its size). On the same structures the error was 0.48 eV (302%) in HSE06-D3(BJ), 0.41 eV (255%) in rev-vdW-DF2, 0.01 eV (6%) in RPBE. An apparent activation energy of sticking is only a rough measure of the saddle's energy from the gas. RPBE has no dispersion term, so can put a state that dispersion binds, as it does a large adsorbed molecule, far too high. The methods' agreement is therefore also counted without it."], "members": [{"member": "(000-1) with bilayer steps, at an atom of a step's edge and a top atom bonded to it (bare Si and bare C)", "r²SCAN+rVV10": 0.1, "HSE06-D3(BJ)": 0.1, "rev-vdW-DF2": 0.13, "RPBE": 0.46, "ωB97M-V": 0.17}, {"member": "(0001) with bilayer steps, at an atom of a step's edge and a top atom bonded to it (bare C and bare Si)", "note": "No saddle was found.", "r²SCAN+rVV10": 0.0}]}, {"quantity": "the adsorption energy, in eV", "methods_and_checks": ["Plane-wave PAW DFT on slabs in the DFT code, with no zero-point terms. A learned potential proposed the structures, r²SCAN+rVV10 converged them, and any other method is a single point on those. This sort of step missed our check against measurements. Against the measured activation energy of acetylene's sticking on Si(001), with zero-point terms added and the lowest of our mechanisms, r²SCAN+rVV10 was 0.50 eV too low (311% of its size). On the same structures the error was 0.48 eV (302%) in HSE06-D3(BJ), 0.41 eV (255%) in rev-vdW-DF2, 0.01 eV (6%) in RPBE. An apparent activation energy of sticking is only a rough measure of the saddle's energy from the gas. RPBE has no dispersion term, so can put a state that dispersion binds, as it does a large adsorbed molecule, far too high. The methods' agreement is therefore also counted without it."], "members": [{"member": "(000-1) with bilayer steps, at an atom of a step's edge and a top atom bonded to it (bare Si and bare C)", "r²SCAN+rVV10": -0.36, "HSE06-D3(BJ)": -0.43, "rev-vdW-DF2": -0.32, "RPBE": 0.18, "ωB97M-V": -0.42}, {"member": "(0001) with bilayer steps, at an atom of a step's edge and a top atom bonded to it (bare C and bare Si)", "r²SCAN+rVV10": -0.67, "HSE06-D3(BJ)": -0.74, "rev-vdW-DF2": -0.57, "RPBE": 0.01, "ωB97M-V": -0.7}], "agreement": {"margin": 0.03, "all methods but RPBE": {"on_each_member's_sign": {"agree": 2, "disagree": 0}, "on_each_pair's_order": {"agree": 1, "disagree": 0}}, "all methods": {"on_each_member's_sign": {"agree": 0, "disagree": 1, "too_close_to_tell": 1}, "on_each_pair's_order": {"agree": 1, "disagree": 0}}, "HSE06-D3(BJ) against r²SCAN+rVV10": {"on_each_member's_sign": {"agree": 2, "disagree": 0}, "on_each_pair's_order": {"agree": 1, "disagree": 0}, "mean_difference": -0.07, "mean_absolute_difference_as_percent_of_the_mean_size": 13.6, "mean_absolute_difference_in_changes_between_members_as_percent_of_their_mean_size": 0.0}, "rev-vdW-DF2 against r²SCAN+rVV10": {"on_each_member's_sign": {"agree": 2, "disagree": 0}, "on_each_pair's_order": {"agree": 1, "disagree": 0}, "mean_difference": 0.07, "mean_absolute_difference_as_percent_of_the_mean_size": 13.6, "mean_absolute_difference_in_changes_between_members_as_percent_of_their_mean_size": 19.4}, "ωB97M-V against r²SCAN+rVV10": {"on_each_member's_sign": {"agree": 2, "disagree": 0}, "on_each_pair's_order": {"agree": 1, "disagree": 0}, "mean_difference": -0.045, "mean_absolute_difference_as_percent_of_the_mean_size": 8.7, "mean_absolute_difference_in_changes_between_members_as_percent_of_their_mean_size": 9.7}, "RPBE against r²SCAN+rVV10": {"on_each_member's_sign": {"agree": 0, "disagree": 1, "too_close_to_tell": 1}, "on_each_pair's_order": {"agree": 1, "disagree": 0}, "mean_difference": 0.61, "mean_absolute_difference_as_percent_of_the_mean_size": 118.4, "mean_absolute_difference_in_changes_between_members_as_percent_of_their_mean_size": 45.2}}}, {"quantity": "the reaction energy, in eV", "methods_and_checks": ["Plane-wave PAW DFT on slabs in the DFT code, with no zero-point terms. A learned potential proposed the structures, r²SCAN+rVV10 converged them, and any other method is a single point on those. This sort of step missed our check against measurements. Against the measured activation energy of acetylene's sticking on Si(001), with zero-point terms added and the lowest of our mechanisms, r²SCAN+rVV10 was 0.50 eV too low (311% of its size). On the same structures the error was 0.48 eV (302%) in HSE06-D3(BJ), 0.41 eV (255%) in rev-vdW-DF2, 0.01 eV (6%) in RPBE. An apparent activation energy of sticking is only a rough measure of the saddle's energy from the gas. RPBE has no dispersion term, so can put a state that dispersion binds, as it does a large adsorbed molecule, far too high. The methods' agreement is therefore also counted without it."], "members": [{"member": "(000-1) with bilayer steps, at an atom of a step's edge and a top atom bonded to it (bare Si and bare C)", "r²SCAN+rVV10": -2.43, "HSE06-D3(BJ)": -2.62, "rev-vdW-DF2": -2.29, "RPBE": -1.58, "ωB97M-V": -2.53}, {"member": "(0001) with bilayer steps, at an atom of a step's edge and a top atom bonded to it (bare C and bare Si)", "r²SCAN+rVV10": -2.53, "HSE06-D3(BJ)": -2.73, "rev-vdW-DF2": -2.38, "RPBE": -1.66, "ωB97M-V": -2.62}], "agreement": {"margin": 0.03, "all methods but RPBE": {"on_each_member's_sign": {"agree": 2, "disagree": 0}, "on_each_pair's_order": {"agree": 1, "disagree": 0}}, "all methods": {"on_each_member's_sign": {"agree": 2, "disagree": 0}, "on_each_pair's_order": {"agree": 1, "disagree": 0}}, "HSE06-D3(BJ) against r²SCAN+rVV10": {"on_each_member's_sign": {"agree": 2, "disagree": 0}, "on_each_pair's_order": {"agree": 1, "disagree": 0}, "mean_difference": -0.195, "mean_absolute_difference_as_percent_of_the_mean_size": 7.9, "mean_absolute_difference_in_changes_between_members_as_percent_of_their_mean_size": 10.0}, "rev-vdW-DF2 against r²SCAN+rVV10": {"on_each_member's_sign": {"agree": 2, "disagree": 0}, "on_each_pair's_order": {"agree": 1, "disagree": 0}, "mean_difference": 0.145, "mean_absolute_difference_as_percent_of_the_mean_size": 5.8, "mean_absolute_difference_in_changes_between_members_as_percent_of_their_mean_size": 10.0}, "ωB97M-V against r²SCAN+rVV10": {"on_each_member's_sign": {"agree": 2, "disagree": 0}, "on_each_pair's_order": {"agree": 1, "disagree": 0}, "mean_difference": -0.095, "mean_absolute_difference_as_percent_of_the_mean_size": 3.8, "mean_absolute_difference_in_changes_between_members_as_percent_of_their_mean_size": 10.0}, "RPBE against r²SCAN+rVV10": {"on_each_member's_sign": {"agree": 2, "disagree": 0}, "on_each_pair's_order": {"agree": 1, "disagree": 0}, "mean_difference": 0.86, "mean_absolute_difference_as_percent_of_the_mean_size": 34.7, "mean_absolute_difference_in_changes_between_members_as_percent_of_their_mean_size": 20.0}}}]}